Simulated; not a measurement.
{"film": "amorphous In–Ga–Zn oxide (In:Ga:Zn = 2:3:1)", "defect": "one H in an oxygen vacancy", "method": "Plane-wave PAW DFT in VASP 6.6.1, with the potentials In_d, Ga_d_GW, Zn, O and H, at 450 eV, in a periodic amorphous cell of about 72 metal atoms, made self-consistent at the one k-point (¼, ¼, ¼). Each run begins with a rough one in PBEsol, which in a charged cell gives a BRMIX warning, as it starts from neutral atoms. Every run is a single point at a structure that r²SCAN relaxed in our DFT code, in a cell that a learned potential had quenched. A defect's structure is a minimum from a search about one site. It needn't be the lowest there, nor its charge the stable one. The cell has one defect for about 100 O, and a uniform background cancels any charge. Its O are matched to the perfect film's by the least movement, which also names any vacant site, and a distance from the defect is from the nearest of that site and its H. r²SCAN and LAK are meta-GGAs, and HSE06 is a screened hybrid. A shift is a core electron's binding energy, as XPS sees it, less its element's mean in the perfect cell. An initial-state shift has no hole, and is that of the depth of r²SCAN's 1s level, for the metals too. A shift with the hole comes from the cost in total energy of taking an electron from one atom's O 1s, In 3d, Ga 2p or Zn 2p shell and out of the cell, while the valence electrons relax, without spin, and the atoms and the other core electrons are held. That cost less the 1s level's depth is set against its mean over eight O, or two atoms of that metal, drawn at random from the perfect cell, and the difference is added to the initial-state shift. A defect's cell is aligned with the perfect one on the levels of the half of the atoms that lie furthest from the defect. The atoms described are any hydroxyl's O, the nearest metal to any H on metal and, where electrons are trapped, the nearby metal or pair of metals whose spheres gain most s electrons in r²SCAN. Beside an H, those must also match the metals that hold the electrons in our DFT code. If that leaves no O or no metal, the most changed one is added, which is that within 4 Å whose 1s level the defect moves most, up or down. In, Ga and Zn count as bonded to O within 2.65, 2.35 and 2.5 Å, and to H within 2.45, 2.2 and 2.25, and H to O within 1.3.", "film's_making": "The film is modelled by 8 cubic, periodic and stoichiometric cells of 174 atoms, with no surface and no hydrogen of their own. A learned potential cooled each from a melt, at 10 K/ps from 1,900 to 700 K, at no pressure. r²SCAN relaxed the cells to zero pressure, though a cube keeps a shear stress of about 1 GPa, and aged them: it put a vacancy (neutral, and +2) or a proton at each O, or a hydride beside each metal atom, relaxed, undid that and relaxed again, and kept any form that was over 0.04 eV lower with no O–O or metal–metal bond. A wider search can still find lower ones. A sputtered or ALD film isn't made so, and its structure may differ.", "known_errors": "An initial-state shift can have the wrong sign beside a defect: in our first 450 or so defects, r²SCAN's hole added 0.4 to 1.0 eV at a hydroxyl, and took 0.3 to 1.0 eV from a metal with trapped electrons, 0.2 ± 0.1 from a hydride's metal and 0.1 ± 0.2 from an O beside a vacancy. Beside a charged defect that was alone, with no free carriers, the shifts would be roughly 0.2 eV higher for each positive charge and lower for each negative one, which can be 100% of them, and that isn't added. The few drawn atoms leave the zero of the shifts with a hole unsure by about 0.04 eV, or 8% of a shift of 0.5 eV. In five defects' cells, a cutoff of 600 eV or four k-points moved r²SCAN's shifts by at most 0.01 eV, or 2% of their mean size. Between gases, such shifts were within about 5% of those of PySCF with all electrons, though each metal had only two or three gases. No larger cell was tried, and no second code has repeated a film.", "lab_check": "Against hydroxyls' measured O 1s shifts in eight crystalline hydroxides and oxyhydroxides, r²SCAN's were 14% (0.16 eV) off on average, mostly too small, which passes our bar of 25%. LAK's and HSE06's were 12% off. In amorphous InGaZnO₄, ZnGa₂O₄ and ZnAl₂O₄, seven separations of O 1s from a metal's line, less the same in that metal's own oxide, were 92% (0.23 eV) off in r²SCAN, which misses that bar, though the sources themselves scatter by 0.1 to 0.3 eV. The shifts of metal–metal bonds in GaSe and InSe had the right sign and were 33% too small, but are too few for a test. No shift at a vacancy or a hydride was checked.", "series": "XPS shifts: single H atoms in oxygen vacancies in amorphous In–Ga–Zn oxide (In:Ga:Zn = 2:3:1)", "cell": {"name": "cell 5, site 133", "atoms_with_no_defect": "In24 Ga36 Zn12 O102", "side_Å": 12.95, "film's_density_g/cm³": 5.81}, "charge": "+1", "hydrogen_is": "H on metal", "metals_about_the_vacant_site_in_the_perfect_film": "In2GaZn", "atoms_within_4_Å_of_the_defect_or_described_below,_by_their_numbers_in_this_cell,_xyz_in_Å": "the vacant site: -0.27 0.10 0.48; H 173: 0.00 0.00 0.00; Ga 47: 1.48 -0.07 -0.62; In 16: 0.48 -1.49 1.85; Zn 68: -0.42 1.83 2.04; O 143: 0.66 0.43 2.81; O 91: -2.16 -1.30 1.49; O 95: 2.35 -0.60 0.98; O 138: -2.37 -0.31 -1.40; O 105: -2.22 2.09 0.99; In 10: -3.12 0.24 0.48; O 81: -0.11 -2.84 0.35; O 127: 1.88 1.28 -1.77; O 137: 1.93 -1.56 -1.65; O 149: 0.10 3.17 0.79; O 74: -1.01 2.60 -1.79; Ga 26: 2.58 0.78 2.31; Ga 39: 0.81 2.65 -2.28; Ga 46: -1.49 3.46 -0.16; O 82: 2.73 2.18 1.17; In 5: 0.77 -3.30 -1.56; In 15: -2.41 1.32 -2.72; Ga 30: -2.56 -1.99 -2.15; In 2: -2.06 -3.40 0.65", "atoms": [{"line": "O 1s of atom 143", "is": "the most changed O within 4 Å", "neighbours_(and_how_many_O_each_metal_has)": "Zn at 1.93 Å (4 O), Ga at 2.01 Å (5 O), Ga at 2.09 Å (5 O), In at 2.16 Å (5 O)", "from_the_defect_Å": 2.53, "in_the_perfect_film": "Ga at 1.94 Å (5 O), Ga at 1.96 Å (5 O), Zn at 1.98 Å (5 O), In at 2.24 Å (6 O)", "moved_from_there_Å": 0.19, "initial-state_shift_in_r²SCAN_eV": 0.5, "of_which_the_change_from_the_perfect_film_eV": 0.49, "shift_with_the_hole_eV": {"r²SCAN": 0.29, "LAK": 0.29, "HSE06": 0.3}}, {"line": "Ga 2p of atom 47", "is": "the nearest metal to an H on metal", "neighbours": "O at 1.81, 1.87 and 1.89 Å; H at 1.61 Å; nearest metal Zn at 3.01 Å", "from_the_defect_Å": 1.61, "in_the_perfect_film": "O at 1.81, 1.88, 1.89 and 1.89 Å; nearest metal In at 2.91 Å", "moved_from_there_Å": 0.18, "initial-state_shift_in_r²SCAN_eV": -0.44, "of_which_the_change_from_the_perfect_film_eV": 0.07, "shift_with_the_hole_eV": {"r²SCAN": -0.56, "LAK": -0.6, "HSE06": -0.6}}], "other_atoms_within_4_Å": {"columns": "the atom (and its neighbours), its distance from the defect in Å, its initial-state shift in r²SCAN, and the change in that from the perfect film, in eV", "rows": ["In 16 (5 O and 1 H, was 6 O) 2.23 0.49 0.36", "Zn 68 (4 O, was 5 O) 2.34 0.01 0.46", "O 91 (In2Ga) 2.56 0.18 0.29", "O 95 (InGa2Zn) 2.61 -0.43 0.19", "O 138 (In2Ga) 2.77 -0.04 0.10", "O 105 (In2GaZn) 2.84 0.40 0.21", "In 10 (5 O) 2.86 0.41 0.18", "O 81 (In3) 2.86 -0.31 0.13", "O 127 (Ga2) 2.88 -0.69 -0.06", "O 137 (InGaZn) 2.99 -0.31 0.10", "O 149 (InGaZn) 3.11 -0.97 0.03", "O 74 (InGa2) 3.31 0.20 -0.08", "Ga 26 (5 O) 3.45 -0.48 0.14", "Ga 39 (4 O) 3.59 -0.21 -0.01", "Ga 46 (5 O, was 4 O) 3.64 0.04 0.02", "O 82 (InGa2) 3.69 -0.31 0.02", "In 5 (5 O) 3.73 -0.04 0.04", "In 15 (5 O) 3.86 -0.23 -0.04", "Ga 30 (4 O) 3.89 0.11 0.09", "In 2 (6 O) 3.93 0.15 0.07"]}, "initial-state_shifts_in_r²SCAN_of_the_cell's_101_O": {"mean_change_from_the_perfect_film_of_the_11_within_4_Å_eV": 0.13, "greatest_eV": {"here": 1.04, "at_the_same_sites_in_the_perfect_film": 1.01}, "number_over_+0.8_eV": {"here": 2, "at_the_same_sites_in_the_perfect_film": 2}}, "rough_addition_to_the_shifts_beside_the_defect_if_it_were_alone,_with_no_background_or_free_carriers,_as_a_point_charge_in_the_film's_calculated_static_permittivity_eV": 0.2, "mean_seconds_for_one_hole_on_16_vCPUs,_with_the_last_two_starting_from_r²SCAN's_orbitals": {"the start in PBEsol": 239, "r²SCAN": 456, "LAK": 571, "HSE06": 2866}, "run_times": ["r²SCAN ground state, with core levels and field gradients, in VASP, 2 runs (174 atoms): 630 to 768 s each on 16 vCPUs (Intel Xeon).", "single points with a core hole in r²SCAN, then LAK, then HSE06, in VASP, 2 runs (174 atoms): 4,035 to 4,232 s each on 16 vCPUs (AMD EPYC, Intel Xeon).", "LAK ground state, with core levels and field gradients, in VASP (174 atoms): 747 s on 16 vCPUs (Intel Xeon).", "HSE06 ground state, with core levels and field gradients, in VASP (174 atoms): 4,413 s on 16 vCPUs (AMD EPYC)."]}